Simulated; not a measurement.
{"formula": "GaRuO4", "space_group": "P2_1/c", "property": "refractive index and optical absorption", "method": {"name": "r²SCAN by independent particles, moved to HSE06's gap, without excitons, local fields, phonons or spin–orbit coupling", "program": "dft", "known_error": "We have no test on magnets, and in our tests on 54 other crystals with direct gaps over 1.2 eV, it missed the refractive index measured below the gap by 3% on average."}, "notes": ["The onsets share the error of HSE06's gap. In our one test on a magnet of a 4d or 5d metal HSE06's gap was about 2 eV wider than the measured one, and in 44 magnetic insulators of 3d metals it missed by 0.7 eV on average.", "The remaining notes are on the crystal's structure and ground state.", "r²SCAN can choose the wrong magnetic order, or give one to a crystal that really has none."], "caution": "Some of these results are doubtful; see the notes after them.", "structure": {"cell": {"a": 5.458, "b": 4.538, "c": 5.451, "beta": 113.33}, "sites": [["Ga", "2a", 0, 0, 0], ["Ru", "2d", 0.5, 0, 0.5], ["O", "4e", 0.1586, 0.193, 0.3537], ["O", "4e", 0.3502, 0.7015, 0.6594]], "relaxed_in": "r²SCAN", "starting_structure": "a calculated one from the Alexandria database"}, "values": {"refractive_index_at_long_wavelengths": 2.9, "electronic_permittivity": 8.43, "refractive_index_at_589_nm": 3.95, "refractive_index_at_589_nm_by_polarisation": {"nearly perpendicular to the bc plane": 3.29, "at 8° from c": 4.21, "along b": 4.28}, "birefringence_at_long_wavelengths": 0.237, "birefringence_at_589_nm": 0.996, "abbe_number": null, "onset_of_direct_absorption_at_1_per_μm_eV": 1.85, "onset_above_band_gap_eV": 0.14, "onset_of_direct_absorption_at_10_per_μm_eV": 2.09, "direct_absorption_at_589_nm_per_μm": 12, "efficiency_of_an_ideal_solar_cell_0.5_μm_thick_by_direct_absorption_percent": 24.1}, "ground_state": {"method": "r²SCAN", "program": "dft", "energy_above_hull_meV_per_atom": 5, "magnetic_order": "antiferromagnetic"}, "notes_on_the_results": {"notes": ["Every transition is moved up by 1.29 eV, which makes the least direct gap 1.79 eV, as in HSE06. The band gap in HSE06 is 1.71 eV, and without phonons nothing is absorbed between the two.", "The transition across r²SCAN's least direct gap is forbidden or nearly so: its Kane energy 2|p|²/m is under 0.01 eV. The first transition at that point whose mean Kane energy is 1 eV or more lies 2.86 eV higher.", "Some polarisation reaches 1 per μm at 1.82 eV, and at 1.95 eV all of them do, a spread of 0.13 eV.", "Up to 9 eV, the mean ε₂, smoothed, has peaks of 10 at 3.0 eV, 9.3 at 3.8 eV and 6.4 at 7.7 eV.", "Light of 589 nm lies above the direct gap, so the index there is the real part of a complex one, which we haven't tested and which can change fast with the wavelength. The mean index doesn't rise from 656 nm to 486, where it is 3.59 and 3.35, so it has no Abbe number.", "Sunlight (AM1.5G) offers 22.2 mA/cm² above the band gap of 1.71 eV, of which a film 500 nm thick on a mirror, with no reflection at its front, absorbs 18.6. With only the radiative loss of a perfect absorber with that gap, a film's efficiency would be 24.1%. That is as uncertain as the absorption near the edge.", "The shift exceeds the gap that it corrects, so the strength of the absorption near the edge is uncertain. Where that absorption is strong, the index is uncertain too, even at long wavelengths. In a magnet one shift for all transitions is crude, and those within an ion's own shell, which colour many such crystals, are missing.", "HSE06 can hold up moments and open a false gap in a compound of a 4d or 5d metal that is really a metal, as many ruthenates and molybdates are.", "The remaining notes are on the crystal's structure and ground state.", "Without a U, the gap in r²SCAN of a compound with moments on an open d shell can be several times too narrow.", "The ground state leaves out spin–orbit coupling, which is strong on Ru, and can change or remove the moments, and with them the order and any gap."]}, "run_times": {"this_property": ["HSE06 single point with band energies (24 atoms, 32 k-points, bands at 6 k-points, spin-polarised): 6.2 min on 16 vCPUs (AMD EPYC).", "r²SCAN single point with independent-particle optics, 2 runs (24 atoms, 168 k-points, spin-polarised): 43 s (1 k-point for the optics, 48 empty bands) and 11 min (80 empty bands) on 16 vCPUs (AMD EPYC).", "Together these used 4.9 vCPU-hours."]}}